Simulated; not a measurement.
{"formula": "AlN", "crystal": "AlN", "space_group": "P6_3mc", "property": "how much a point defect lowers the lattice thermal conductivity", "of": {"defect": "W on Al's site", "site": "2b (0.3333, 0.6667, 0.0017)", "charge": 1, "unpaired_electrons": 2, "guest's_distance_from_that_site_in_r²SCAN_Å": 0.19, "masses_amu": {"W": 183.8, "Al": 27.0}, "1e20_per_cm3_as_percent_of_the_atoms": 0.1}, "series": ["Defects on Al's site in AlN, at a charge of +1, as scatterers of heat", "W on Al's site in AlN, at each charge, as a scatterer of heat", "W on Al's site in different crystals, at a charge of +1, as a scatterer of heat"], "method": {"programs": "VASP 6.6.1 for the forces, phono3py 4.13 for three-phonon scattering and the Boltzmann equation, FourPhonon 1.3 for four-phonon scattering, and our own scripts for the sum over the three lowest branches, isotope scattering (by Tamura's formula), relaxations, force constants and T-matrix", "steps": ["The defect's spin and starting structure were taken from a separate search of ours in VASP, among several structures. By that search's energies in r²SCAN, set against HSE06's band edges, this is its stable charge for Fermi levels from 2.33 to 4.18 eV above the valence-band top, in a gap of 5.6 eV.", "It was relaxed in r²SCAN in supercells of 72 and 192 sites, and from r²SCAN's structure in HSE06 and in PBEsol in 72, each at that method's own lattice constants, in a uniform background charge, with its spin held. Since one k-point can distort a defect in the small supercell, r²SCAN relaxed it there with 3 symmetric ones, and the force that one alone then leaves was taken out of the other two methods' relaxations. Its distances and stretching constants are given for the large supercell in r²SCAN, and for the small one in the other two. ", "In each of those, force constants were calculated for the guest and its first neighbours, and for any far-moved or spin-bearing atoms and their neighbours, by moves of ±0.02 Å, with symmetry used for equivalent atoms. In r²SCAN's small supercell that was done for the nearest 18 atoms, out to about the second neighbours, and every method takes the outer ones' part from there. HSE06 and PBEsol take the change from the small supercell to the large one from r²SCAN. Further out, to about 9 Å, the change in the force constants comes from the defect's strain and the pure crystal's third-order constants.", "Each phonon's rate of scattering is the T-matrix's, which holds to all orders for one defect in an endless crystal (after Mingo and others, 2010). It's averaged over the defect's orientations, multiplied by the concentration, and added to the phonon's other rates. A rate that is given for a frequency is a weighted mean over the phonons within about 12% of it, each scaled to it as the fourth power (or within about 20% and as the square, for the pure crystal's). So near a sharp resonance it can be far from the rate at that very frequency. Mass and bonds interfere, so their separate parts don't add up to the whole. A resonance here is a frequency at which one scattering channel's phase shift rises through an odd multiple of π/2, where that channel scatters as strongly as it can. It may be sharp or very broad, and is counted only if the shift goes on by at least 0.1π before it falls back. The shifts are found with the crystal's spectrum smoothed over about 0.2% of its highest frequency, so a resonance that needs a sharper feature of that spectrum, such as a flat band's edge, isn't counted. In 200 tests on coarser grids of frequencies and wavevectors, 96% gave the same result within 3%. In the others the lowest resonance moved by up to 60%, or was found on only one grid.", "The pure crystal was relaxed in each method, at 0 K and with no thermal expansion. HSE06's was relaxed in r²SCAN with the hybrid's change in the forces and stress added, as found in a supercell of 72 atoms.", "Its harmonic force constants come from moving each atom by ±0.02 Å, in r²SCAN in a supercell of 192 atoms. HSE06's and PBEsol's are those, plus the method's own difference from r²SCAN in 72 atoms. Each supercell has one k-point, away from Γ, and a cutoff of 420 eV. The dipoles' long-range part has VASP's Born charges in PBEsol, and the electronic permittivity in r²SCAN from our DFT code. It's multiplied by 1.01 in HSE06 and 0.92 in PBEsol, as fitted to their distant force constants.", "Its third- and fourth-order constants were fitted to the forces in small, randomly shaken supercells, in r²SCAN and in PBEsol. HSE06 has no fit of its own. It takes r²SCAN's, with the third order multiplied by 0.99, the ratio of the two methods' cubic forces in one shaken supercell.", "The conductivity is the lattice's alone, with three-phonon, four-phonon and natural isotope scattering, and is a mean over directions unless one is named. Relaxation times were summed over a mesh of 10,625 wavevectors, except in the three lowest branches, which our own script summed over 6,000 distinct ones that crowd towards Γ. There the three- and four-phonon rates are interpolated, with the three-phonon ones near Γ calculated on meshes two and four times as fine. For longer waves than were calculated, both are taken to fall as the square of the frequency. What the full solution of the Boltzmann equation adds to the relaxation times' result was taken from a mesh of 2,025 wavevectors, and the tunnelling between branches was added."], "known_error": "This method missed our pass mark against measurements at 300 K. For 11 impurities that give few free carriers, r²SCAN's added thermal resistivity is typically off by a factor of 1.6, either way, where the mark was 1.5. The worst three are off by 2.5 to 3, and the conductivity itself typically by 22%. Of 21 pairs of their samples that differ clearly, 15 are in the right order. A twelfth impurity gave no result. It's much worse for dopants that give free carriers. For five in Si, 3C-SiC and GaN, the measured added resistivity is typically four times r²SCAN's, and can be far more, probably because the carriers' own scattering is left out. So these values aren't those of a crystal with that many free carriers. The change in the force constants is cut off beyond the nearest atoms, in every method alike. Against r²SCAN's own forces for a frozen sound wave, on ten dopants, that put the bonds' part of the scattering off by about 10% in the middle of the acoustic band, and by a typical factor of 1.5 (2.7 at worst) at the lowest frequencies tested, either way. Against published calculations of 12 defects, r²SCAN's added resistivity is within 40% for nine. For three shallow dopants it's about two to four times smaller than theirs, which we haven't explained."}, "results": {"r²SCAN": {"mean_conductivity_at_300_K_without_free_carriers_W_per_m_K": {"pure": 339, "1e17 per cm³": 335, "1e18 per cm³": 311, "1e19 per cm³": 235, "1e20 per cm³": 105, "1e21 per cm³": 26.0}, "defects_per_cm3_that_lower_it_by": {"a tenth": 1.3e+18, "half": 3.3e+19}, "with_1e20_defects_per_cm3": {"fall_at_300_K_percent": 69, "added_thermal_resistivity_at_300_K_m_K_per_kW": 6.5, "conductivity_at_300_K_with_part_of_the_scattering_W_per_m_K": {"the change of mass alone": 118, "the change of the bonds alone": 198}, "other_conductivities_W_per_m_K": {"across c, at 300 K": {"pure": 347, "with_defects": 104}, "along c, at 300 K": {"pure": 324, "with_defects": 108}, "at 200 K": {"pure": 724, "with_defects": 128}, "at 400 K": {"pure": 219, "with_defects": 88.6}, "at 600 K": {"pure": 129, "with_defects": 66.7}, "with boundaries that limit free paths to 20 nm, at 300 K": {"pure": 36.8, "with_defects": 28.5}, "with boundaries that limit free paths to 100 nm, at 300 K": {"pure": 103, "with_defects": 56.6}, "with boundaries that limit free paths to 1000 nm, at 300 K": {"pure": 227, "with_defects": 79.9}}, "below_which_half_of_the_heat_is_carried_by_relaxation_times_at_300_K": {"frequency_THz": {"pure": 5.4}, "free_path_nm": {"pure": 280}}, "mean_scattering_rates_of_phonons_at_300_K_per_ns": {"2 THz": {"by_the_defects": 68, "by_their_mass_alone": 7.1, "by_their_bonds_alone": 0.65, "in_the_pure_crystal": 3.2}, "3 THz": {"by_the_defects": 180, "by_their_mass_alone": 120, "by_their_bonds_alone": 4.7, "in_the_pure_crystal": 7.0}, "4 THz": {"by_the_defects": 300, "by_their_mass_alone": 550, "by_their_bonds_alone": 32, "in_the_pure_crystal": 13}, "6 THz": {"by_the_defects": 82, "by_their_mass_alone": 89, "by_their_bonds_alone": 73, "in_the_pure_crystal": 32}, "8 THz": {"by_the_defects": 88, "by_their_mass_alone": 56, "by_their_bonds_alone": 74, "in_the_pure_crystal": 63}, "12 THz": {"by_the_defects": 90, "by_their_mass_alone": 76, "by_their_bonds_alone": 46, "in_the_pure_crystal": 150}}}, "lowest_resonance": {"frequency_THz": 2.3}, "the_guest's_neighbours": [{"to": "3 N", "distance_Å": 1.98, "stretching_constant_eV_per_Å2": 15.8}, {"to": "1 N", "distance_Å": 2.07, "stretching_constant_eV_per_Å2": 9.8}], "Al's_neighbours_in_the_pure_crystal": [{"to": "3 N", "distance_Å": 1.89, "stretching_constant_eV_per_Å2": 9.0}, {"to": "1 N", "distance_Å": 1.9, "stretching_constant_eV_per_Å2": 8.2}], "principal_stiffnesses_against_moving_that_atom_alone_eV_per_Å2": {"W": [16.1, 33.8, 33.8], "Al in the pure crystal": [20.8, 23.0, 23.0]}}, "HSE06": {"mean_conductivity_at_300_K_without_free_carriers_W_per_m_K": {"pure": 334, "1e17 per cm³": 330, "1e18 per cm³": 307, "1e19 per cm³": 231, "1e20 per cm³": 104, "1e21 per cm³": 25.6}, "defects_per_cm3_that_lower_it_by": {"a tenth": 1.4e+18, "half": 3.3e+19}, "with_1e20_defects_per_cm3": {"fall_at_300_K_percent": 69, "added_thermal_resistivity_at_300_K_m_K_per_kW": 6.6, "conductivity_at_300_K_with_part_of_the_scattering_W_per_m_K": {"the change of mass alone": 117, "the change of the bonds alone": 197}, "other_conductivities_W_per_m_K": {"across c, at 300 K": {"pure": 342, "with_defects": 103}, "along c, at 300 K": {"pure": 320, "with_defects": 106}, "at 200 K": {"pure": 712, "with_defects": 126}, "at 400 K": {"pure": 216, "with_defects": 87.3}, "at 600 K": {"pure": 127, "with_defects": 65.7}, "with boundaries that limit free paths to 20 nm, at 300 K": {"pure": 36.8, "with_defects": 28.4}, "with boundaries that limit free paths to 100 nm, at 300 K": {"pure": 102, "with_defects": 55.9}, "with boundaries that limit free paths to 1000 nm, at 300 K": {"pure": 224, "with_defects": 78.5}}, "below_which_half_of_the_heat_is_carried_by_relaxation_times_at_300_K": {"frequency_THz": {"pure": 5.3}, "free_path_nm": {"pure": 280}}, "mean_scattering_rates_of_phonons_at_300_K_per_ns": {"2 THz": {"by_the_defects": 52, "by_their_mass_alone": 7.4, "by_their_bonds_alone": 0.76, "in_the_pure_crystal": 3.3}, "3 THz": {"by_the_defects": 170, "by_their_mass_alone": 130, "by_their_bonds_alone": 5.5, "in_the_pure_crystal": 7.1}, "4 THz": {"by_the_defects": 320, "by_their_mass_alone": 540, "by_their_bonds_alone": 35, "in_the_pure_crystal": 14}, "6 THz": {"by_the_defects": 84, "by_their_mass_alone": 87, "by_their_bonds_alone": 74, "in_the_pure_crystal": 32}, "8 THz": {"by_the_defects": 89, "by_their_mass_alone": 58, "by_their_bonds_alone": 71, "in_the_pure_crystal": 65}, "12 THz": {"by_the_defects": 90, "by_their_mass_alone": 76, "by_their_bonds_alone": 48, "in_the_pure_crystal": 150}}}, "lowest_resonance": {"frequency_THz": 2.4}, "the_guest's_neighbours": [{"to": "3 N", "distance_Å": 1.97, "stretching_constant_eV_per_Å2": 16.8}, {"to": "1 N", "distance_Å": 2.08, "stretching_constant_eV_per_Å2": 9.7}], "Al's_neighbours_in_the_pure_crystal": [{"to": "3 N", "distance_Å": 1.89, "stretching_constant_eV_per_Å2": 8.8}, {"to": "1 N", "distance_Å": 1.9, "stretching_constant_eV_per_Å2": 7.9}], "principal_stiffnesses_against_moving_that_atom_alone_eV_per_Å2": {"W": [16.9, 35.8, 35.8], "Al in the pure crystal": [20.6, 22.8, 22.8]}}, "PBEsol": {"mean_conductivity_at_300_K_without_free_carriers_W_per_m_K": {"pure": 308, "1e17 per cm³": 305, "1e18 per cm³": 284, "1e19 per cm³": 213, "1e20 per cm³": 94.8, "1e21 per cm³": 23.6}, "defects_per_cm3_that_lower_it_by": {"a tenth": 1.4e+18, "half": 3.2e+19}, "with_1e20_defects_per_cm3": {"fall_at_300_K_percent": 69, "added_thermal_resistivity_at_300_K_m_K_per_kW": 7.3, "conductivity_at_300_K_with_part_of_the_scattering_W_per_m_K": {"the change of mass alone": 110, "the change of the bonds alone": 186}, "other_conductivities_W_per_m_K": {"across c, at 300 K": {"pure": 314, "with_defects": 93.2}, "along c, at 300 K": {"pure": 297, "with_defects": 98.0}, "at 200 K": {"pure": 644, "with_defects": 114}, "at 400 K": {"pure": 201, "with_defects": 80.0}, "at 600 K": {"pure": 118, "with_defects": 60.4}, "with boundaries that limit free paths to 20 nm, at 300 K": {"pure": 35.5, "with_defects": 27.0}, "with boundaries that limit free paths to 100 nm, at 300 K": {"pure": 97.6, "with_defects": 51.9}, "with boundaries that limit free paths to 1000 nm, at 300 K": {"pure": 211, "with_defects": 72.2}}, "below_which_half_of_the_heat_is_carried_by_relaxation_times_at_300_K": {"frequency_THz": {"pure": 5.2}, "free_path_nm": {"pure": 260}}, "mean_scattering_rates_of_phonons_at_300_K_per_ns": {"2 THz": {"by_the_defects": 27, "by_their_mass_alone": 9.1, "by_their_bonds_alone": 0.63, "in_the_pure_crystal": 3.7}, "3 THz": {"by_the_defects": 230, "by_their_mass_alone": 190, "by_their_bonds_alone": 3.9, "in_the_pure_crystal": 7.8}, "4 THz": {"by_the_defects": 280, "by_their_mass_alone": 420, "by_their_bonds_alone": 18, "in_the_pure_crystal": 15}, "6 THz": {"by_the_defects": 88, "by_their_mass_alone": 72, "by_their_bonds_alone": 96, "in_the_pure_crystal": 36}, "8 THz": {"by_the_defects": 100, "by_their_mass_alone": 65, "by_their_bonds_alone": 68, "in_the_pure_crystal": 70}, "12 THz": {"by_the_defects": 97, "by_their_mass_alone": 72, "by_their_bonds_alone": 55, "in_the_pure_crystal": 180}}}, "lowest_resonance": {"frequency_THz": 2.5}, "the_guest's_neighbours": [{"to": "3 N", "distance_Å": 1.97, "stretching_constant_eV_per_Å2": 17.1}, {"to": "1 N", "distance_Å": 2.09, "stretching_constant_eV_per_Å2": 9.3}], "Al's_neighbours_in_the_pure_crystal": [{"to": "3 N", "distance_Å": 1.89, "stretching_constant_eV_per_Å2": 8.8}, {"to": "1 N", "distance_Å": 1.9, "stretching_constant_eV_per_Å2": 7.9}], "principal_stiffnesses_against_moving_that_atom_alone_eV_per_Å2": {"W": [16.3, 36.1, 36.1], "Al in the pure crystal": [19.6, 21.8, 21.8]}}}, "agreement": "At 300 K, 1e20 of these defects per cm³ lower the mean conductivity by 69% in r²SCAN, 69% in HSE06 and 69% in PBEsol. So the methods agree closely on the added resistivity, whose largest value is 1.12 times the smallest. Beside that of the Al that it replaces, the guest's mean stiffness is 25% higher in r²SCAN, 34% higher in HSE06 and 40% higher in PBEsol. In every method the change of mass alone scatters more than that of the bonds. The lowest resonance is at 2.3 THz in r²SCAN, 2.4 THz in HSE06 and 2.5 THz in PBEsol.", "structure": {"host": {"cell_in_Å": {"r²SCAN": {"a": 3.105, "c": 4.976}, "HSE06": {"a": 3.104, "c": 4.975}, "PBEsol": {"a": 3.113, "c": 4.982}}, "sites_in_r²SCAN": [["Al", "2b", 0.3333, 0.6667, 0.0017], ["N", "2b", 0.3333, 0.6667, 0.3833]], "starting_structure": "a measured one from the Crystallography Open Database"}, "the_guest's_place_in_r²SCAN_as_fractions_of_the_cell": [0.333, 0.666, 0.963], "nearby_atoms_in_r²SCAN_in_Å_from_the_guest_with_x_along_a_and_y_in_the_plane_of_a_and_b": [["W", 0.0, 0.0, 0.0], ["N", 1.67, -0.96, -0.43], ["N", 0.0, 1.93, -0.43], ["N", -1.67, -0.96, -0.43], ["N", 0.0, 0.0, 2.07], ["N", 0.0, 0.0, -2.78], ["Al", 1.6, -0.92, -2.35], ["Al", 0.0, 1.85, -2.35], ["Al", -1.6, -0.92, -2.35], ["Al", -1.59, 2.74, 0.21], ["Al", 1.58, -2.75, 0.21], ["Al", 3.17, 0.01, 0.21], ["Al", 1.59, 2.74, 0.21], ["Al", -3.17, 0.01, 0.21], ["Al", -1.58, -2.75, 0.21], ["Al", 1.57, -0.9, 2.69], ["Al", 0.0, 1.81, 2.69], ["Al", -1.56, -0.9, 2.69]]}, "notes": {"on all the methods": ["These values are for this defect alone, spread at random, with no clusters or precipitates. The higher concentrations may be far more than the crystal can dissolve.", "A charged defect comes with free carriers or with other defects that balance its charge, and their own scattering is left out, as is any heat that carriers conduct. For a shallow dopant, the free carriers can scatter more than the dopant does.", "The charge's pull on the ions is included only within the supercell. In 16 tests in r²SCAN, carrying it on to 11 Å by Coulomb's law typically raised the added resistivity by about 10% (from −4 to +21%), so it's probably a little low here, unless other charges screen that pull. The rates at the lowest frequencies typically rose by half, and at most nearly threefold, while some others fell. In 56 more tests it moved the lowest resonance by over 10% in about a tenth, and at most by a factor of two.", "Scattering by the defect's spin, or by its hopping between equivalent distortions, is left out.", "Spin–orbit coupling is left out.", "In r²SCAN, the added resistivity at 1e20 per cm³ changes by 2% without the finest mesh of wavevectors, by relaxation times, and by 2% if the second neighbours' own force constants come from the strain alone.", "The pure crystal's own force constants and scattering rates were calculated once beforehand, in 203 core-hours, which the runs below leave out.", "VASP prints its BRMIX warning once in a charged cell's first, rough run, since that starts from neutral atoms' density. That one is harmless."]}, "run_times": ["r²SCAN relaxation in VASP, 3 runs (72 to 192 atoms): 536 to 1,973 s each on 32 vCPUs (AMD EPYC, Intel Xeon).", "r²SCAN relaxation in VASP (72 atoms): 109 s on 16 vCPUs (AMD EPYC).", "r²SCAN force constants in VASP, 2 runs (72 atoms): 815 to 2,320 s each on 16 vCPUs (AMD EPYC).", "the change in the force constants, and the supercell's stability, 4 runs: 2 s each on 4 vCPUs (AMD EPYC, Intel Xeon).", "r²SCAN force constants in VASP, 3 runs (192 atoms): 1,506 to 1,637 s each on 32 vCPUs (AMD EPYC, Intel Xeon).", "the T-matrix, and the Boltzmann equation in phono3py, 3 runs: 168 to 255 s each on 16 vCPUs (AMD EPYC, Intel Xeon).", "the scattering's phase shifts, for any resonances, 3 runs: 74 to 75 s each on 16 vCPUs (Intel Xeon).", "HSE06 relaxation in VASP (72 atoms): 896 s on 16 vCPUs (AMD EPYC).", "HSE06 single point, with the orbitals' phases, in VASP (72 atoms): 388 s on 16 vCPUs (Intel Xeon).", "HSE06 force constants in VASP, 2 runs (72 atoms): 1,150 to 2,214 s each on 16 vCPUs (AMD EPYC).", "PBEsol relaxation in VASP (72 atoms): 236 s on 16 vCPUs (AMD EPYC).", "PBEsol force constants in VASP (72 atoms): 561 s on 16 vCPUs (AMD EPYC)."]}